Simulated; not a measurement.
{"formula": "AlTi7N8", "space_group": "Fm-3m", "property": "core-level shift in X-ray photoemission", "of": {"line": "Al 2p", "reference": "aluminium, in space group 225"}, "method": {"name": "r²SCAN without spin–orbit coupling, with a core electron lifted to the Fermi level on one atom in a supercell of 64 atoms, and the valence electrons relaxed (ΔSCF). Our own script subtracts the reference crystal's result", "program": "VASP 6.6.1", "known_error": "In our tests on 43 lines of metals it missed the measured shifts by 0.3 eV on average, and Pd's and Pt's in intermetallics were about 0.6 too high."}, "notes": ["A positive shift is a higher binding energy than the reference's. The initial-state part is from the level's depth in the ground state, and the screening part is positive where the hole is screened less well than in the reference. Satellites, vibrations and surfaces are left out.", "The level's depth is from the crystal's own cell, and the screening part from two runs of the supercell with the same settings, with the hole and without. There the hole's atom is a species of its own, and the others may have softer PAW files.", "The reference was calculated at its measured structure."], "values": {"binding_energy_from_the_fermi_level_eV": 74.75, "binding_energy_shift_eV": 2.05, "initial_state_part_eV": 1.0, "screening_part_eV": 1.05, "counted_from": "the Fermi level", "reference_counted_from": "the Fermi level"}, "structure": {"cell": {"a": 8.427}, "sites": [["Al", "4a", 0, 0, 0], ["Ti", "4b", 0.5, 0.5, 0.5], ["Ti", "24d", 0, 0.25, 0.25], ["N", "8c", 0.25, 0.25, 0.25], ["N", "24e", 0.2422, 0, 0]], "relaxed_in": "r²SCAN", "starting_structure": "an ordered model of a disordered alloy, made by putting other elements into a structure from the Materials Project or the Crystallography Open Database and relaxing it with the learned potential PET-OMat"}, "ground_state": {"method": "r²SCAN", "program": "our DFT code", "energy_above_hull_meV_per_atom": 72, "magnetic_order": "none"}, "run_times": {"this_property": ["VASP, r²SCAN ground state with its core levels, 2 runs: 12 s (1 atom, 23×23×23 k-mesh) and 2.5 min (16 atoms, 9×9×9 k-mesh) on 16 vCPUs (AMD EPYC).", "VASP, r²SCAN ΔSCF core-level binding energy from a ground state and a core-hole run, 2 runs: 77 s (27 atoms, 4×4×4 k-mesh) and 7.1 min (64 atoms, 54 k-points) on 16 vCPUs (AMD EPYC).", "Together these used 3.0 vCPU-hours.", "Its runs, timed or not, include those on its reference."]}}